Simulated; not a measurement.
{"formula": "LaZr8", "space_group": "I4/mmm", "property": "orbital make-up of the electronic states", "method": {"name": "r²SCAN, with Löwdin's projections of the states", "program": "our DFT code", "known_error": "In our tests on 61 crystals, our DFT code and VASP agreed within 0.05 eV on a centre and 1 point on a share nine times in ten, but another choice of orbitals often changes a share by 10 to 60% of itself, and typically moves a centre by 0.1 eV, or by 0.3 for an early metal's d and 0.7 for a metal's p."}, "notes": ["Our DFT code projects the states on free atoms' orbitals, made orthogonal by Löwdin's method, and our own script averages over energy, so counts and shares are approximate.", "A shell's centre is the mean energy of the middle 80% of its filled states, over all its element's atoms, and its marks are the means around their 10% and 90% points. Its count includes its share of the bonds, so a formally empty shell has one too.", "Energies are from the Fermi level, and states are counted down to −12 eV, or −17 for La 5d and Zr 4d. A shell may have gaps between its marks, so its centre is a mean and needn't be a level. Weight in a distant band can pull a mark far out, and the centre too.", "Densities of states are of both spins, and are converged to about 5%, except beside narrow peaks and in dips. Those at the Fermi level are averaged over about 0.1 eV, so beside a steep edge they take in its tail.", "The rest of the states lies in shells that aren't named, such as most elements' outer s, or in no orbital, as between the atoms. Most metals' empty p shells aren't projected on, so their neighbours' counts and shares take in part of that weight.", "The d shell of La is wide enough to take in part of the neighbours' states, so its weight in the filled states and at the Fermi level can be too high.", "The f shell of La is empty in the free atom, so its count is mixed in from other states, and its weight in the filled states and at the Fermi level depends much on the projection."], "structure": {"cell": {"a": 9.849, "c": 4.515}, "sites": [["La", "2a", 0, 0, 0], ["Zr", "8h", 0.327, 0.327, 0], ["Zr", "8i", 0.3378, 0, 0]], "relaxed_in": "r²SCAN", "starting_structure": "a calculated one from the Alexandria database"}, "values": {"filled_shells": {"La 5d": {"electrons_per_atom": 2.8, "centre_eV": -1.51, "lower_mark_eV": -2.8, "upper_mark_eV": -0.2}, "La 4f": {"electrons_per_atom": 0.2, "centre_eV": -0.75, "lower_mark_eV": -1.9, "upper_mark_eV": -0.1}, "Zr 4d": {"electrons_per_atom": 3.1, "centre_eV": -1.36, "lower_mark_eV": -2.6, "upper_mark_eV": -0.3}}, "states_at_the_fermi_level_per_eV_per_atom": 1.42, "mean_states_per_eV_per_atom_in_ranges_from_the_fermi_level": {"−1.5 to 0 eV": 1.26, "−0.3 to 0 eV": 1.31, "0 to 0.3 eV": 1.47, "0 to 1.5 eV": 1.44}, "shares_at_the_fermi_level_percent": {"Zr 4d": 74, "La 5d": 11, "La 4f": 1, "the rest": 14}, "states_at_the_fermi_level_per_eV_per_atom_of_its_element": {"La 5d": 1.47, "La 4f": 0.17, "Zr 4d": 1.18}}, "ground_state": {"method": "r²SCAN", "program": "our DFT code", "energy_above_hull_meV_per_atom": 124, "magnetic_order": "none"}, "notes_on_the_results": {"notes": ["Within 1.5 eV of the Fermi level the density of states, per eV and atom and averaged over about 0.1 eV, is highest (1.91) at +1.35 eV. Within 1.5 eV of the Fermi level it is lowest (1.04) at −0.65 eV."]}, "run_times": {"this_property": ["Our DFT code, r²SCAN single point with density of states (9 atoms, 9×9×9 k-mesh, 16×16×16 k-mesh for the density of states): 31 s on 16 vCPUs (AMD EPYC)."]}}